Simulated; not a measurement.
{"formula": "ZrSi2", "space_group": "Cmcm", "property": "Bader charges", "method": {"name": "r²SCAN, with Bader's analysis of the density", "program": "our DFT code", "known_error": "In our tests on over 100 crystals, our DFT code's and VASP's mean charges of an element differed by 0.01 e in the median, and by about 0.3 e at most, in perchlorates, where our DFT code's match a calculation with all the electrons."}, "notes": ["Sites are numbered by element in the order of the structure's list, and are given only where an element's atoms differ by 0.05 e or more.", "A Bader charge is not an oxidation state: in a salt it's usually smaller, and in an alloy it also counts how the atoms share the space.", "Our own script averages the atoms' charges, and gives any maximum of the density on a bond between two like atoms of a non-metal or metalloid to those atoms.", "Electrons between the atoms, as in an electride, count as an atom's unless the density has a maximum there."], "structure": {"cell": {"a": 3.684, "b": 14.891, "c": 3.666}, "sites": [["Zr", "4c", 0, 0.106, 0.25], ["Si", "4c", 0, 0.4484, 0.25], ["Si", "4c", 0, 0.7498, 0.25]], "relaxed_in": "r²SCAN", "starting_structure": "a measured one from the Crystallography Open Database"}, "values": {"mean_charges_e": {"Zr": 1.43, "Si": -0.71}, "charges_of_unlike_sites_e": {"Si1": -0.87, "Si2": -0.56}, "mean_basin_volumes_Å3": {"Zr": 13.7, "Si": 18.3}}, "ground_state": {"method": "r²SCAN", "program": "our DFT code", "energy_above_hull_meV_per_atom": 0, "magnetic_order": "none"}, "run_times": {"this_property": ["Our DFT code, r²SCAN single point with Bader charges (6 atoms, 896 k-points): 17 s on 4 vCPUs (AMD EPYC)."]}}